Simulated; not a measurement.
{"formula": "YFeIrO6", "space_group": "P-31c", "property": "band gap", "method": {"name": "HSE06, without phonons or spin–orbit coupling", "program": "dft", "known_error": "In our tests on 44 magnetic insulators of 3d metals, HSE06 missed the measured gap, mostly an edge of absorption, by 0.7 eV on average, and was usually too wide."}, "notes": ["The least direct gap is taken within one spin.", "HSE06's band edges were sought on its k-mesh, at points where the ground state's bands lie at or near their edges, and where its own levels pointed to a narrower gap. So a place that symmetry doesn't fix is usually taken from those bands, and is only rough.", "Spin–orbit coupling, which is left out, may change this gap.", "An atomic sphere holds only a third to three quarters of a 4d or 5d ion's spin.", "Coordinates of k are in the reciprocal axes of the conventional cell.", "The remaining notes are on the crystal's structure and ground state.", "The magnetic orders were compared without spin–orbit coupling, which is strong on Ir, and can change which is lowest.", "r²SCAN+U can choose the wrong magnetic order, or give one to a crystal that really has none."], "caution": "Some of these results are doubtful; see the notes after them.", "values": {"band_gap_eV": 1.28, "gap_type": "between opposite spins", "valence_top_at": "near k = (0.47, −0.22, 0.33)", "conduction_bottom_at": "M", "least_direct_gap_eV": 1.6, "least_direct_gap_at": "M", "band_gap_with_spin_orbit_eV": null, "sizes_of_the_largest_moments_within_atomic_spheres_μB": {"Fe": 4.07, "Ir": 1.12, "O": 0.12}}, "structure": {"cell": {"a": 5.292, "c": 8.571}, "sites": [["Y", "2c", "1/3", "2/3", 0.25], ["Fe", "2b", 0, 0, 0], ["Ir", "2d", "2/3", "1/3", 0.25], ["O", "12i", 0.0434, 0.353, 0.6228]], "relaxed_in": "r²SCAN+U (U = 2.5 eV on Fe)", "starting_structure": "a calculated one from the Alexandria database"}, "ground_state": {"method": "r²SCAN+U", "program": "dft", "energy_above_hull_meV_per_atom": 168, "band_gap_eV": 0.21, "band_gap_with_spin_orbit_eV": 0.17, "magnetic_order": "ferrimagnetic"}, "notes_on_the_results": {"notes": ["The valence top is in the minority spin, and the conduction bottom in the other.", "HSE06 can hold up moments and open a false gap in a compound of a 4d or 5d metal that is really a metal, as many ruthenates and molybdates are.", "HSE06 with spin–orbit coupling isn't set up here for magnets. The change that the coupling makes in r²SCAN+U would leave a gap of 1.24 eV, but what it does to this partly filled shell there needn't hold in HSE06."]}, "run_times": {"this_property": ["HSE06 single point with band energies, 2 runs (18 atoms, 48 k-points, spin-polarised): 58 s (bands at 3 k-points) and 65 s (bands at 6 k-points) on 16 vCPUs (AMD EPYC)."]}}